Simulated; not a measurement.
{"formula": "NbCo7", "space_group": "Fm-3m", "property": "optical response and colour of a metal", "method": {"name": "r²SCAN", "program": "dft", "known_error": "In our tests on 21 metals, its reflectance near 633 nm missed the measured one by 4 percentage points in the median, but by 19 to 28 in copper, TiN and AuAl₂, and in an earlier test by 38 in VN."}, "notes": ["The spectrum is that of independent particles, without local fields or spin–orbit coupling. The free electrons' damping isn't calculated, but taken as 0.1 eV. The transitions between bands are smeared by 0.1 eV, and their lifetimes, which would smooth peaks and dips, are left out.", "A reflectance is a flat surface's at normal incidence, and the colour is that of its mirror reflection in daylight. They and ε are means over polarisations. The film is free-standing and has that mean ε, and the sunlight is AM1.5G. The sphere is far smaller than the wavelength, and a value for a range is a mean over photon energy. The dip is the lowest clear local minimum from 390 to 750 nm, and its place is only rough.", "These are the figures of the magnetic order that is given, and can change much with that order. The plasma energy and colour can be far off if the moments are false.", "The lowest plasmon is taken as the first energy at which ε₁ rises through zero with an ε₂ under 2, or under 5 if that zero is sharp. The strongest peak of energy loss can lie far higher. Over 8 eV ε₁ often grazes zero, so the plasmon can be many eV wide, and another zero could have counted. Its energy hasn't been tested against measurement.", "The remaining notes are on the crystal's structure and ground state.", "r²SCAN puts the magnetic metals Cr, Fe and Co too low in energy beside many of their compounds, so one that has been made can seem unstable, most of all where that element is among its competing phases.", "r²SCAN can give a metal moments that are too large, or that the real one lacks, and can choose the wrong order."], "values": {"unscreened_plasma_energy_of_free_electrons_eV": 3.74, "lowest_plasmon_eV": 11.73, "interband_onset_eV": null, "reflectance_percent": {"450 nm": 65, "550 nm": 58, "633 nm": 66, "650 nm": 66}, "permittivity_at_633_nm": {"ε1": -7.0, "ε2": 34}, "dip_in_reflectance": {"wavelength_nm": 530, "reflectance_percent": 58}, "interband_ε2": {"0.5 eV": 66, "0.75 eV": 60, "1 eV": 51, "1.25 eV": 59, "1.5 eV": 46, "2 eV": 33, "3 eV": 20, "5 eV": 6.4}, "plasmonic_quality_−ε1/ε2_at_633_nm": 0.2, "colour_CIELAB": {"L*": 82, "a*": 6, "b*": -3, "C*": 6}, "sunlight_absorbed_by_an_opaque_piece_percent": 35, "daylight_through_a_10_nm_film_percent": 15, "absorption_of_a_small_sphere_in_water_um2_per_um3": {"400 to 700 nm": 9.6, "700 to 1350 nm": 2.9}, "mean_interband_ε2_from_800_to_2500_nm": 55}, "structure": {"cell": {"a": 7.173}, "sites": [["Nb", "4a", 0, 0, 0], ["Co", "4b", 0.5, 0.5, 0.5], ["Co", "24d", 0, 0.25, 0.25]], "relaxed_in": "r²SCAN", "starting_structure": "a guess, made by putting other elements into a known structure and scaling its cell"}, "ground_state": {"method": "r²SCAN", "program": "dft", "energy_above_hull_meV_per_atom": 124, "magnetic_order": "ferromagnetic"}, "notes_on_the_results": {"notes": ["The mean ε₁ first rises through zero at 0.60 eV, but with an ε₂ of 67 that is too damped to count as a plasmon. The lowest zero that is sharp, or has little loss, is the plasmon at 11.73 eV.", "The mean ε₂ of the transitions between bands is already over 1 at 0.3 eV, the lowest energy that is looked at, so no onset is given. A clear window, in which it stays under 1 just above the plasmon, is looked for only where the plasmon lies under 5 eV.", "The absorption of a small sphere of it in water has no strong, clear peak between 0.5 and 5 eV, but rises to 73 μm² per μm³ by 5 eV. The sphere's plasmon needs ε₁ near −3.5 and a small ε₂."]}, "run_times": {"this_property": ["r²SCAN single point with independent-particle optics (8 atoms, 1,024 k-points, 143 bands, k·p interpolation between the k-points, spin-polarised): 91 s on 4 vCPUs (AMD EPYC)."]}}